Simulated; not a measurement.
{"formula": "CsNaMnS3", "space_group": "Cmcm", "property": "plasma frequency and Fermi velocity", "method": {"name": "r²SCAN+rVV10", "program": "The DFT code and BoltzTraP2 26.3.1", "known_error": "In our tests on 28 metals, its plasma frequencies missed the measured ones by 13% in the median and were mostly too high, most of all in the magnets Fe and FeSn, at 1.7 and 2.6 times the measured."}, "notes": ["BoltzTraP2 interpolated the bands from 12771 irreducible k-points. The sums over the Fermi surface are at 300 K, without spin–orbit coupling. The plasma frequency is Drude's, unscreened. All electrons are taken to have one mean free path λ, which isn't calculated. Correlations that make electrons heavier are left out.", "These are the figures of the magnetic order that is given, and can change much with that order.", "The remaining notes are on the crystal's structure and ground state.", "Without a U, r²SCAN+rVV10 can turn an insulating sulfide or selenide with moments into a metal, as r²SCAN did GaV₄S₈ in our tests, though most such metals had no gap in HSE06 either.", "r²SCAN+rVV10 can give a metal moments that are too large, or that the real one lacks, and can choose the wrong order."], "caution": "Some of these results are doubtful; see the notes after them.", "values": {"plasma_frequency_eV": 1.04, "rms_fermi_velocity_1e5_m_per_s": 2.16, "resistivity_times_mean_free_path_1e-16_ohm_m2": 109, "lowest_plasma_frequency_eV": 0.26, "highest_plasma_frequency_eV": 1.73, "resistivity_times_mean_free_path_along_best_axis_1e-16_ohm_m2": 42.1, "resistivity_times_mean_free_path_along_worst_axis_1e-16_ohm_m2": null, "spin_polarisation_of_current_percent": 100}, "structure": {"cell": {"a": 7.06, "b": 12.743, "c": 6.668}, "sites": [["Cs", "4c", 0, 0.2431, 0.25], ["Na", "4c", 0, 0.9214, 0.25], ["Mn", "4c", 0, 0.5423, 0.25], ["S", "4c", 0, 0.7125, 0.25], ["S", "8e", 0.2836, 0, 0]], "relaxed_in": "r²SCAN+rVV10", "starting_structure": "a calculated one from the Alexandria database"}, "ground_state": {"method": "r²SCAN+rVV10", "program": "dft", "energy_above_hull_meV_per_atom": 81, "magnetic_order": "ferromagnetic", "kind_of_order_is_decided_in_this_method": false}, "notes_on_the_results": {"notes": ["The plasma frequency is 1.73 eV along c, 0.43 along a and 0.26 along b, with a root mean square of 1.04.", "The resistivity times λ is 42.1 × 10⁻¹⁶ Ω m² along c, 366 along a and 1000 along b, with a harmonic mean of 109. A product of over 999 isn't given as a value, since it is only rough, and the k-mesh's noise can make it far too low.", "The mean plasma frequency is 1.04 eV for the majority spin and 0.00 eV for the minority spin, which add in squares. In these sums the two spins have 0.22 and 0.00 states per eV and atom. With one relaxation time, the current's spin polarisation is 100%, in favour of the majority spin.", "Its free electrons move almost only along one direction. Such a metal often opens a gap by a Peierls distortion, which needs a larger cell or less symmetry than the relaxation allows.", "In this method it has few carriers, whose number rests on a slight overlap of the bands, so these figures are only rough.", "The remaining notes are on the crystal's structure and ground state.", "The magnetic order is undecided, since the lowest states are too close to rank with confidence.", "The gap depends on the order: in r²SCAN+rVV10 and on the same k-points, another state, with opposed spins and no net moment, has a gap of 0.34 eV."]}, "run_times": {"this_property": ["r²SCAN+rVV10 single point with band energies, 40 runs (12 atoms, 300 k-points, spin-polarised): from 14 s (bands at 137 k-points) to 2.7 min (bands at 709 k-points) on 16 vCPUs, summing to 38 min.", "BoltzTraP2, band interpolation and Boltzmann transport, 5 runs (12 atoms, 9 bands): from 3 s (58 irreducible k-points) to 31 s (2,213 irreducible k-points) on 4 vCPUs, summing to 47 s.", "BoltzTraP2, band interpolation and Boltzmann transport, 2 runs (12 atoms, 9 bands): 1.9 min (5,940 irreducible k-points) and 11 min (12,771 irreducible k-points) on 32 vCPUs (AMD EPYC).", "Together these used 17 vCPU-hours."]}}